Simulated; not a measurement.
{"formula": "NbNi5Zn2", "space_group": "I4/mmm", "property": "Bader charges", "method": {"name": "r²SCAN, with Bader's analysis of the density", "program": "our DFT code", "known_error": "In our tests on over 100 crystals, our DFT code's and VASP's mean charges of an element differed by 0.01 e in the median, and by about 0.3 e at most, in perchlorates, where our DFT code's match a calculation with all the electrons."}, "notes": ["A Bader charge is not an oxidation state: in a salt it's usually smaller, and in an alloy it also counts how the atoms share the space.", "Our own script averages the atoms' charges, and gives any maximum of the density on a bond between two like atoms of a non-metal or metalloid to those atoms.", "Electrons between the atoms, as in an electride, count as an atom's unless the density has a maximum there."], "structure": {"cell": {"a": 3.67, "c": 14.041}, "sites": [["Nb", "2a", 0, 0, 0], ["Ni", "2b", 0, 0, 0.5], ["Ni", "8g", 0, 0.5, 0.1262], ["Zn", "4e", 0, 0, 0.2527]], "relaxed_in": "r²SCAN", "starting_structure": "a calculated one from the Alexandria database"}, "values": {"mean_charges_e": {"Nb": 1.28, "Ni": -0.34, "Zn": 0.2}, "mean_basin_volumes_Å3": {"Nb": 12.2, "Ni": 11.9, "Zn": 11.3}}, "ground_state": {"method": "r²SCAN", "program": "our DFT code", "energy_above_hull_meV_per_atom": 0, "magnetic_order": "none"}, "run_times": {"this_property": ["Our DFT code, r²SCAN single point with Bader charges (8 atoms, 1,125 k-points): 29 s on 4 vCPUs (AMD EPYC)."]}}